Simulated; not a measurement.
{"formula": "Sn3AsSe2", "space_group": "C2/c", "property": "electric field gradients and quadrupole couplings", "method": {"name": "r²SCAN+rVV10", "program": "dft", "known_error": "In our tests on 74 crystals, 83 quadrupole couplings of various elements lay typically 10% from the measured ones, and within 25% four times in five, though small ones can be far off."}, "notes": ["Spin–orbit coupling is left out, which can move the gradients at and beside Sn. In our tests it moved some heavy elements' by next to nothing, and Bi's in Bi₂Se₃ by over half."], "caution": "Some of these results are doubtful; see the notes after them.", "structure": {"cell": {"a": 7.287, "b": 12.53, "c": 7.122, "beta": 109.51}, "sites": [["Sn", "4c", 0.25, 0.25, 0], ["Sn", "8f", 0.2339, 0.0782, 0.4954], ["As", "4e", 0, 0.9155, 0.25], ["Se", "4e", 0, 0.2463, 0.25], ["Se", "4e", 0, 0.5857, 0.25]], "relaxed_in": "r²SCAN+rVV10", "starting_structure": "a calculated one from the Alexandria database"}, "values": {"sites": null}, "ground_state": {"method": "r²SCAN+rVV10", "program": "dft", "energy_above_hull_meV_per_atom": 56, "magnetic_order": "none"}, "notes_on_the_results": {"notes": ["The gradients are for atoms at rest. Vzz is the tensor's principal value of largest size, in 10²¹ V/m², and η its asymmetry. C_Q is the size of eQVzz/h, for ⁷⁵As, which has spin 3/2 and Q = +311 mb (Stone, IAEA, INDC(NDS)-0833, 2021). A site's number counts its element's sites in the structure's order. None is given as a value, since a gradient at As didn't settle.", "The gradient at As didn't settle, since its Vzz of about −2.60 changes by 0.69 on a coarser mesh of k-points.", "Vzz at other sites: Sn1 −8.88, Sn2 +5.85, Se1 −1.69, Se2 +1.61.", "At another element's site that isn't called unsure, a coarser mesh of k-points may change the gradient by up to a quarter, or by 0.04 × 10²¹ V/m² where it is small."]}, "run_times": {"this_property": ["r²SCAN+rVV10 single point with electric field gradients, 2 runs (12 atoms): 19 s (288 k-points) and 41 s (600 k-points) on 16 vCPUs (Intel Xeon)."]}}